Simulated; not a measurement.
{"fragment": "C2", "formula": "C2", "face": "hexagonal MoSi₂(10-11)", "about": "Part of a network of reactions for the thermal atomic layer deposition of MoSi2 on itself. The slab was cut from the crystal at rev-vdW-DF2's lattice (a = 4.612, c = 6.600 Å), and is 6.8 Å thick, with its lowest 45% of atoms held and Si outermost. In rev-vdW-DF2 it had the lowest surface energy, by only 0.7%, of 24 endings of 6 low-index faces that aren't polar, each in its smallest cell, at chemical potentials midway between those of the film's equilibria with its two neighbouring solids. In rev-vdW-DF2's tests of this slab with Cl, CO and an adatom, a finer k-mesh than the energies' moved an energy of adsorption by up to 0.02 eV (1.5%), a wider cell (where the site was the same) by 0.02 eV (1.3%), and more held layers by 0.03 eV (2.0%), where the percentages are of those energies' mean size. The solid MoSi2 of a cycle's reactions is the usual form, against which this one's static energy is +0.028 eV an atom in rev-vdW-DF2. The film is taken to be this form of the crystal, though it may grow in another, or be amorphous.", "method": "Plane-wave PAW DFT. rev-vdW-DF2 made the structures and vibrations, from starts that learned potentials proposed, and r²SCAN+rVV10, optB88-vdW and RPBE are single points on those structures. optB88-vdW is close kin to rev-vdW-DF2, so their agreement shows little, and RPBE has no dispersion, so it binds large fragments too weakly. A star marks what is adsorbed. Each fragment is alone in its cell on a clean face, where a film that grows is crowded and rough. Energies are electronic, with no zero-point energy unless they say so. The slab is Mo18Si42, with its lowest 27 atoms held, in a cell of 1.07 nm² by 20 Å, with a dipole correction. Its k-mesh is 2×2 shifted for structures and 3×3 for energies, which are extrapolated from a Gaussian smearing of 0.2 eV. Each energy had a search for lower electronic states. rev-vdW-DF2's also tested for a magnet, and the other methods have spin only where it found one. Free molecules and solids were relaxed in rev-vdW-DF2 too, in cells and meshes of their own, and each method has one cutoff for them and the slab. Atoms count as bonded within 1.22 times the sum of their covalent radii plus 0.1 Å, and hollows of different stacking aren't told apart. Wavenumbers are with the slab held still, so by the reduced mass the stretch of a bond to one of its atoms is too low, by up to about half where that atom is much the lighter.", "search": "The learned potential PET-MAD relaxed 40 starts, which were made by docking it at random sites. It then tried 16 changes to the lowest. Another learned potential relaxed 48 more starts. DFT relaxed 4 of the proposed structures.", "known_errors": ["Against 9 binding energies of H, O and small molecules on Ru, Rh and Ir, derived from measurements, the mean absolute error was 0.33 eV (29% of the mean size) in rev-vdW-DF2, 0.49 (43%) in r²SCAN+rVV10, 0.33 (29%) in optB88-vdW and 0.29 (25%) in RPBE. In rev-vdW-DF2, all of them were too strong. RPBE's error is mostly that of NH₃ and two alkanes, which it binds too weakly or not at all. In rev-vdW-DF2, 7 differences between them of over 0.2 eV (0.61 on average) were 25% off, and 100% had the right sign. So rev-vdW-DF2 missed our pass mark (0.2 eV and 25%, with differences under 50% off and 85% right in sign). Trends between faces are barely tested. No measured case had a halogen, a precursor or a large ligand, or was on Mo or a compound.", "No measured case had B, Si, P, a bare cluster or a C–C scission, and the error in an energy of formation grows with each atom.", "A random 75 early fragments were searched again, about three times as hard and from another seed. In rev-vdW-DF2 that found a state over 0.1 eV lower (3% of a mean formation energy) in 6 of them, by at most 0.8 eV. The larger ones among them had had about 50 to 65 starts on PET-MAD, where later ones have 112."], "formation_energy_eV": {"reaction": "2 CH4(g) → C2* + 4 H2(g)", "rev-vdW-DF2": 3.75, "r²SCAN+rVV10": 4.11, "optB88-vdW": 3.72, "RPBE": 4.5, "range": "0.78 eV, 19% of their mean size (0.39 eV without RPBE)", "signs": "agree"}, "formation_energy_per_atom_eV": {"rev-vdW-DF2": 1.88, "r²SCAN+rVV10": 2.06, "optB88-vdW": 1.86, "RPBE": 2.25}, "in_rev-vdW-DF2": {"bonded": "C to 1 Mo and 2 Si; C to 1 Mo and 1 Si", "bonds_to_the_slab_Å": {"C1–Si(s)": [1.89, 1.93], "C1–Mo(s)": [2.32], "C2–Si(s)": [1.8], "C2–Mo(s)": [2.18]}, "own_bonds_Å": {"C1–C2": 1.34}, "bader_charge_e": -2.31, "bader_charges_e": {"C1": -1.3, "C2": -1.0}, "work_function_eV": {"clean": 5.07, "with_it": 5.01}, "d_band_centre_of_the_bonded_atoms_when_clean_eV": -0.28, "largest_move_of_a_slab_atom_Å": 0.47, "wavenumbers_cm-1": "315 386 479 519 624 1415", "poses_and_their_eV_above_it_on_the_structures_mesh": [["C to 1 Mo and 2 Si; C to 1 Mo and 1 Si", 0.0], ["C to 2 Mo; C to 1 Mo and 1 Si", 0.13], ["C to 2 Si; C to 1 Mo and 2 Si", 0.29], ["C to 1 Mo and 1 Si (×2)", 0.34]], "structure_Å": "C1 0.00 0.00 0.21; C2 -1.27 0.45 0.17; Mo(s) -0.46 1.24 -1.69; Si(s) 0.56 -1.27 -1.07; Si(s) 1.62 1.03 0.09; Si(s) -2.87 -0.14 -0.41"}, "run_times": ["a search for a fragment's poses with the learned potential PET-MAD (62 atoms): 116 s on 16 vCPUs (Intel Xeon).", "relaxations with a learned potential, and not DFT (62 atoms): 3 s on one shared H100.", "rev-vdW-DF2 relaxation of a slab, 5 runs (60 to 62 atoms): 35 to 96 s each on 16 vCPUs (AMD EPYC, Intel Xeon).", "rev-vdW-DF2 single point on a slab, with a search for lower electronic states, 3 runs (60 to 62 atoms): 14 to 332 s each on 16 vCPUs (AMD EPYC, Intel Xeon).", "r²SCAN+rVV10 single point on a slab, with a search for lower electronic states, 2 runs (60 to 62 atoms): 54 to 64 s each on 16 vCPUs (AMD EPYC).", "optB88-vdW single point on a slab, with a search for lower electronic states, 2 runs (60 to 62 atoms): 20 to 62 s each on 16 vCPUs (AMD EPYC, Intel Xeon).", "RPBE single point on a slab, with a search for lower electronic states, 2 runs (60 to 62 atoms): 12 to 15 s each on 16 vCPUs (AMD EPYC).", "rev-vdW-DF2 force constants of an adsorbate by finite differences in the DFT code (62 atoms): 95 s on 16 vCPUs (AMD EPYC)."]}